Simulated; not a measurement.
{"formula": "LiIrF6", "space_group": "R-3", "property": "magnetic ordering temperature, exchange couplings and magnons", "method": {"name": "r²SCAN fit to collinear orders' energies, with a classical Monte Carlo", "program": "The DFT code and UppASD 6.0.2", "known_error": "On insulators in our tests, it came within a quarter of the measured ordering temperature for 8 of 17, and was mostly too high."}, "notes": ["Those differ slightly, which adds to the error of any difference between the runs, and can by itself fail a check.", "These values belong to the calculated collinear order, which may well not be the real one, and another order would have others.", "The couplings are from the energies of collinear orders, with the relaxed crystal held. 18 runs were made, in cells of up to 32 atoms. The k-meshes have 48 to 108 points. The order's distortion, which is averaged out of the structure, is left out of these runs too. It lowers the calculated order, so the model can understate that order's stability and its ordering temperature.", "The Curie–Weiss temperature is much rougher than an ordering temperature, and can have the wrong sign where couplings compete.", "With the same couplings, quantum spins S would have mean-field and Curie–Weiss temperatures (S + 1)/S times as large as these classical ones.", "The values leave out spin–orbit coupling.", "The remaining notes are on the crystal's structure and ground state.", "The magnetic orders were compared without spin–orbit coupling, which is strong on Ir, and can change which is lowest.", "r²SCAN can choose the wrong magnetic order, or give one to a crystal that really has none."], "caution": "Some of these results are doubtful; see the notes after them.", "structure": {"cell": {"a": 4.995, "c": 13.638}, "sites": [["Li", "3a", 0, 0, 0], ["Ir", "3b", 0, 0, 0.5], ["F", "18f", 0.0133, 0.3753, 0.2477]], "relaxed_in": "r²SCAN", "starting_structure": "a measured one from the Crystallography Open Database"}, "values": {"neel_temperature_K": null}, "ground_state": {"method": "r²SCAN", "program": "dft", "energy_above_hull_meV_per_atom": 0, "magnetic_order": "antiferromagnetic"}, "notes_on_the_results": {"notes": ["The fit is too poor for any of the figures below to be given as a value. Such a misfit comes from couplings of more than two spins, from orbitals that are filled differently in different orders, or from longer couplings than could be fitted.", "They are fitted to E = −Σ J e·e over pairs of unit vectors, so a positive J favours parallel spins. There are 6 couplings, out to 8.9 Å, which take in those of longer bonds. Of the couplings, 4 are too small to tell from none, and taken as none. The fit misses the energies by 0.53 meV per spin, where those energies span 4.4 meV per spin. The spins are Ir 2.0 μB, by the orders' net moments.", "The chief couplings in meV, each with the first atom's number of such neighbours and how their spins lie: Ir–Ir −0.47 (6 at 8.65 Å, 33% opposed), +0.50 (6 at 8.88 Å, 17% opposed).", "All of one atom's couplings add up to: Ir +1.06 meV. In such a sum each counts as positive where it favours this order. In the model, parallel spins lie 0.44 meV per spin above this order, with the structure held.", "Cooled in UppASD, the model ends in a spiral or canted state, 1.4 meV per spin below this order. That gain is 72.4% of the cooled state's energy. In that state the Ir–Ir pairs at 8.65 Å that are parallel in this order have a mean cosine of −0.41, and the Ir–Ir pairs at 8.88 Å that are opposed in this order have a mean cosine of +1.00.", "In a classical Monte Carlo (UppASD) the cooled state orders at 10 K, against 15 K in mean field. That state isn't the collinear order that was calculated. The order's stiffness depends on distant couplings, which stand in for all longer ones, so the Monte Carlo's figure is rough. The Curie–Weiss temperature is +0.71 K.", "The remaining notes are on the crystal's structure and ground state.", "In its magnetic order, a distortion strains the crystal by up to 1.0% and shifts atoms by up to 0.03 Å, which is averaged out in the structure that is given.", "Without a U, the gap in r²SCAN of a compound with moments on an open d shell can be several times too narrow.", "By the formula's charges, its Ir has four 5d electrons, and in an octahedron spin–orbit coupling usually leaves such an ion with no moment (J = 0). So the real crystal may well have no moments on Ir, and no order of them. In our tests K₂OsBr₆ and Ba₂YIrO₆ kept their moments even with the coupling, though both are really non-magnetic (Warzanowski et al., doi:10.1103/PhysRevB.108.125120, 2023; and Hammerath et al., arXiv:1707.06027, 2017)."]}, "run_times": {"this_property": ["r²SCAN single point, 16 runs (spin-polarised): from 10 s (16 atoms, 108 k-points) to 41 s (32 atoms, 60 k-points) on 16 vCPUs (AMD EPYC), summing to 6.1 min.", "r²SCAN single point, 2 runs (16 atoms, 108 k-points, spin-polarised): 14 to 24 s each on 4 vCPUs (AMD EPYC).", "UppASD, classical Heisenberg Monte Carlo temperature scan with the model's ground state (4 spins and 24 couplings per cell, supercells of some thousands of spins): 34 s on 16 vCPUs (AMD EPYC).", "Together these used 1.8 vCPU-hours."]}}